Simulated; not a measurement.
{"formula": "LuPtBi", "space_group": "F-43m", "property": "relaxed structure and ground state", "method": {"name": "r²SCAN+rVV10", "program": "dft", "spin_orbit_shift_from": {"band gap": "r²SCAN+rVV10+SOC", "formation energy": "r²SCAN+rVV10+SOC"}, "in_general": "The crystal is relaxed with density functional theory in a plane-wave PAW code, using r²SCAN+rVV10, with spin. That is r²SCAN, a meta-GGA functional, with the nonlocal rVV10 term for dispersion forces. DFT starts from a learned potential's guess (PET-MAD or PET-OMat) where that lies near the starting structure, and from the starting structure too where the guess goes far. A few collinear magnetic orders are tried wherever a moment survives, and the relaxation keeps the starting symmetry unless such an order lowers it. All this is at 0 K, for perfectly ordered crystals, without zero-point energy, spin–orbit coupling or a Hubbard U."}, "structure": {"cell": {"a": 6.59}, "sites": [["Lu", "4a", 0, 0, 0], ["Pt", "4c", 0.25, 0.25, 0.25], ["Bi", "4b", 0.5, 0.5, 0.5]], "relaxed_in": "r²SCAN+rVV10", "starting_structure": "a calculated one from the Materials Project", "before_relaxation": {"space_group": "F-43m", "cell": {"a": 6.612}, "sites": [["Lu", "4a", 0, 0, 0], ["Pt", "4c", 0.25, 0.25, 0.25], ["Bi", "4b", 0.5, 0.5, 0.5]]}}, "values": {"volume_Å3_per_atom": 23.85, "density_g_per_cm3": 13.44, "formation_energy_eV_per_atom": -1.09, "cohesive_energy_eV_per_atom": 5.51, "band_gap_eV": 0.0, "formation_energy_with_spin_orbit_eV_per_atom": -1.036, "band_gap_with_spin_orbit_eV": 0.0, "magnetic_order": "none"}, "notes_on_the_results": {"notes": ["Relaxed LuPtBi: space group F-43m, 3 atoms in the primitive cell, 23.85 Å³ per atom, 13.44 g/cm³", "Neighbours: Lu has 4 Pt at 2.85 Å and 6 Bi at 3.30 Å. Pt has 4 Lu at 2.85 Å and 4 Bi at 2.85 Å. Bi has 4 Pt at 2.85 Å and 6 Lu at 3.30 Å.", "Formation energy: −1.090 eV per atom, from hcp Lu (space group P6_3/mmc, ferromagnetic in r²SCAN+rVV10, unlike the real metal; the moments lower it by about 25 meV per atom), fcc Pt (space group Fm-3m) and rhombohedral Bi (space group R-3m).", "Magnetism: no moments. No lower state came from starting with parallel spins.", "Band gap (r²SCAN+rVV10): none, as the valence and conduction bands overlap, by at least 0.06 eV. The density of states at the Fermi level, averaged over about 0.1 eV, is 0.03 per eV per atom.", "Band gap in r²SCAN+rVV10, with spin–orbit coupling: none, as the valence and conduction bands overlap by at least 0.16 eV. Without it there is none, as they overlap by at least 0.06 eV. The two overlaps come from different k-points, so a change in them needn't all be the coupling's. The coupling raises the density of states at the Fermi level by 0.01 per eV per atom, to 0.04.", "In r²SCAN+rVV10 the coupling raises the formation energy by 0.054 eV per atom, to −1.036."]}, "run_times": {"this_calculation": ["r²SCAN+rVV10 single point, 4 runs (3 atoms): from 4 s (432 k-points, light settings) to 7 s (432 k-points, spin-polarised, light settings) on 4 vCPUs (AMD EPYC), summing to 24 s.", "r²SCAN+rVV10 relaxation, 2 runs (3 atoms): 7 s (8×8×8 k-mesh, 4 steps) and 12 s (14×14×14 k-mesh, 3 steps) on 4 vCPUs (AMD EPYC).", "r²SCAN+rVV10 single point with band energies, 4 runs (3 atoms, 9×9×9 k-mesh): from 5 s (bands at 9 k-points) to 16 s (bands at 333 k-points) on 4 vCPUs (AMD EPYC), summing to 37 s.", "r²SCAN+rVV10 single point with density of states (3 atoms, 2,000 k-points): 11 s on 4 vCPUs (AMD EPYC).", "r²SCAN+rVV10+SOC single point with density of states (3 atoms, 2,000 k-points): 13 s on 16 vCPUs (AMD EPYC).", "r²SCAN+rVV10+SOC single point with band energies (3 atoms, 2,000 k-points, bands at 10 k-points): 7 s on 16 vCPUs (AMD EPYC).", "Together these used 11 vCPU-minutes."]}}